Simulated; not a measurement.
{"formula": "SrCoGe2O6", "space_group": "C2/c", "property": "phonon spectrum", "method": {"name": "harmonic phonons by finite displacements in r²SCAN+U", "program": "The DFT code for the forces and phonopy 4.13 for the interpolation, with our own scripts for the force constants and sums", "known_error": "In our tests of r²SCAN on magnetic insulators, mostly with a U, the highest optical frequency at Γ, without any longitudinal shift, was typically 1% from the measured one and at worst 35% (17 crystals), and the entropy, which lacks the spins' part, up to 22% too low (4)."}, "notes": ["The force constants are from frozen waves at 6 distinct wavevectors, on a superlattice that is at least 11 Å across.", "The LO–TO splitting is from Born charges and ε∞ found by perturbation theory with PBEsol+U, on the crystal as relaxed in PBEsol+U, with a U of 3.32 eV on Co, so the longitudinal modes and the highest frequency are less sure than the rest.", "The optical frequencies at Γ are without the shift of the longitudinal modes.", "The sums over the modes are given whether or not the crystal survives to each temperature, and leave out anharmonicity, thermal expansion and the spins' part.", "An instability between the calculated wavevectors could be missed, as could a weak one to a uniform strain.", "The Debye temperature is that of a Debye spectrum with the same mean frequency, and can lie far from the usual one, which rests on the sound waves.", "The dispersion's lines are in the reciprocal axes of the conventional cell, and run from Γ up to the wave that doubles the primitive cell. A point with * is interpolated, which is least sure for the lowest branches, and can make a real mode imaginary. At ζ = 0 the longitudinal modes have their shift for that direction.", "Wavevectors q are in the reciprocal axes of the conventional cell.", "The remaining notes are on the crystal's structure and ground state.", "In our tests on oxides, the gap in r²SCAN with a U missed measured ones by 0.5 eV on average, and was about as often too wide as too narrow.", "r²SCAN+U can choose the wrong magnetic order, or give one to a crystal that really has none."], "structure": {"cell": {"a": 10.264, "b": 9.273, "c": 5.501, "beta": 105.53}, "sites": [["Sr", "4e", 0, 0.1947, 0.25], ["Co", "4e", 0, 0.5917, 0.25], ["Ge", "8f", 0.2188, 0.0961, 0.789], ["O", "8f", 0.1071, 0.4161, 0.1325], ["O", "8f", 0.1452, 0.0201, 0.0206], ["O", "8f", 0.1444, 0.2597, 0.6896]], "relaxed_in": "r²SCAN+U (U = 2.3 eV on Co)", "starting_structure": "a calculated one from the Materials Cloud three-dimensional crystals database, as copied in the data set Massive Atomic Diversity"}, "values": {"has_imaginary_modes": false, "highest_frequency_cm-1": 877, "optical_frequencies_at_gamma_cm-1": [73, 88, 104, 117, 122, 131, 142, 145, 146, 162, 164, 172, 178, 198, 204, 224, 225, 228, 234, 237, 245, 256, 259, 269, 269, 272, 278, 305, 311, 312, 324, 342, 360, 370, 384, 392, 394, 400, 404, 430, 437, 472, 492, 492, 532, 702, 703, 739, 743, 760, 785, 790, 800, 802, 825, 828, 829], "highest_longitudinal_frequency_at_gamma_cm-1": 852, "frequencies_at_zone_boundary_cm-1": {"q = (1/2, 1/2, 0)": [55, 67, 73, 80, 99, 113, 118, 121, 130, 141, 143, 147, 158, 170, 176, 188, 200, 201, 205, 215, 222, 230, 241, 241, 253, 261, 268, 271, 282, 290, 298, 306, 324, 340, 350, 355, 367, 372, 390, 392, 420, 422, 429, 455, 469, 491, 506, 538, 702, 703, 742, 752, 774, 789, 789, 801, 812, 830, 830, 863], "q = (1, 0, 0)": [62, 89, 98, 98, 99, 110, 113, 117, 139, 142, 146, 153, 162, 178, 185, 185, 192, 197, 202, 209, 218, 222, 228, 243, 248, 259, 273, 279, 280, 295, 306, 319, 323, 338, 342, 345, 366, 369, 373, 399, 409, 417, 439, 456, 484, 488, 499, 543, 702, 703, 749, 758, 773, 774, 785, 789, 813, 825, 835, 877], "q = (1/2, 1/2, 1/2)": [75, 84, 94, 97, 115, 120, 123, 125, 130, 145, 147, 149, 166, 166, 187, 190, 194, 195, 214, 222, 229, 239, 240, 249, 250, 259, 262, 273, 274, 284, 291, 308, 331, 337, 340, 348, 362, 365, 382, 384, 428, 435, 437, 460, 480, 494, 516, 516, 730, 734, 743, 752, 777, 777, 807, 810, 812, 813, 821, 832], "q = (0, 0, 1/2)": [76, 76, 87, 87, 108, 108, 111, 111, 138, 138, 160, 160, 166, 166, 174, 174, 201, 201, 225, 225, 234, 234, 242, 242, 259, 259, 263, 263, 285, 285, 296, 296, 328, 328, 342, 342, 366, 366, 400, 400, 429, 429, 457, 457, 484, 484, 512, 512, 731, 731, 750, 750, 787, 787, 798, 798, 816, 816, 822, 822], "q = (1, 0, 1/2)": [91, 91, 102, 102, 125, 125, 134, 134, 141, 141, 150, 150, 157, 157, 171, 171, 200, 200, 216, 216, 231, 231, 245, 245, 257, 257, 267, 267, 287, 287, 297, 297, 328, 328, 353, 353, 366, 366, 384, 384, 408, 408, 457, 457, 480, 480, 524, 524, 733, 733, 745, 745, 770, 770, 809, 809, 817, 817, 830, 830]}, "dispersion_cm-1": {"(ζ, 0, 0)": {"ζ = 0": [0, 0, 0, 73, 98, 104, 117, 122, 131, 142, 145, 147, 162, 164, 172, 179, 198, 223, 225, 228, 229, 234, 244, 245, 256, 259, 269, 272, 278, 294, 305, 311, 318, 324, 342, 361, 370, 387, 392, 394, 400, 404, 430, 437, 472, 492, 516, 532, 702, 703, 739, 743, 785, 790, 799, 800, 825, 828, 829, 844], "ζ = 1/2*": [48, 57, 87, 87, 96, 107, 110, 125, 127, 139, 142, 151, 156, 169, 181, 189, 191, 202, 214, 220, 231, 232, 239, 244, 250, 263, 268, 274, 284, 291, 305, 312, 319, 336, 341, 358, 362, 375, 385, 396, 406, 416, 431, 449, 476, 491, 509, 537, 702, 703, 742, 752, 778, 779, 800, 800, 808, 826, 832, 865], "ζ = 1": [62, 89, 98, 98, 99, 110, 113, 117, 139, 142, 146, 153, 162, 178, 185, 185, 192, 197, 202, 209, 218, 222, 228, 243, 248, 259, 273, 279, 280, 295, 306, 319, 323, 338, 342, 345, 366, 369, 373, 399, 409, 417, 439, 456, 484, 488, 499, 543, 702, 703, 749, 758, 773, 774, 785, 789, 813, 825, 835, 877]}, "(0, ζ, 0)": {"ζ = 0": [0, 0, 0, 73, 88, 104, 117, 122, 131, 142, 145, 146, 164, 171, 172, 179, 198, 204, 223, 225, 228, 234, 237, 245, 256, 259, 269, 269, 278, 281, 305, 312, 318, 324, 342, 360, 384, 392, 392, 400, 404, 414, 437, 469, 476, 492, 492, 532, 702, 703, 739, 758, 760, 785, 790, 802, 825, 828, 829, 852], "ζ = 1/2*": [48, 63, 79, 91, 101, 102, 109, 115, 121, 146, 148, 153, 154, 171, 183, 187, 196, 202, 210, 214, 223, 226, 238, 238, 254, 254, 270, 275, 282, 294, 300, 302, 321, 341, 343, 361, 366, 377, 385, 393, 413, 428, 431, 461, 480, 487, 499, 540, 702, 703, 743, 759, 765, 785, 786, 796, 815, 827, 835, 866], "ζ = 1": [62, 89, 98, 98, 99, 110, 113, 117, 139, 142, 146, 153, 162, 178, 185, 185, 192, 197, 202, 209, 218, 222, 228, 243, 248, 259, 273, 279, 280, 295, 306, 319, 323, 338, 342, 345, 366, 369, 373, 399, 409, 417, 439, 456, 484, 488, 499, 543, 702, 703, 749, 758, 773, 774, 785, 789, 813, 825, 835, 877]}, "(0, 0, ζ)": {"ζ = 0": [0, 0, 0, 73, 89, 104, 117, 122, 131, 142, 145, 146, 162, 164, 177, 179, 198, 204, 224, 225, 228, 234, 237, 245, 256, 259, 269, 272, 275, 278, 305, 311, 324, 342, 342, 370, 379, 392, 394, 400, 404, 430, 437, 452, 472, 492, 492, 532, 703, 739, 743, 745, 782, 785, 790, 800, 814, 825, 828, 829], "ζ = 1/4*": [47, 49, 78, 81, 92, 118, 120, 120, 126, 132, 151, 155, 162, 163, 172, 187, 188, 207, 220, 224, 233, 235, 246, 246, 258, 259, 261, 264, 281, 283, 294, 310, 325, 335, 336, 361, 369, 385, 393, 397, 413, 434, 449, 455, 478, 488, 499, 526, 716, 735, 746, 747, 782, 792, 792, 797, 815, 822, 825, 827], "ζ = 1/2": [76, 76, 87, 87, 108, 108, 111, 111, 138, 138, 160, 160, 166, 166, 174, 174, 201, 201, 225, 225, 234, 234, 242, 242, 259, 259, 263, 263, 285, 285, 296, 296, 328, 328, 342, 342, 366, 366, 400, 400, 429, 429, 457, 457, 484, 484, 512, 512, 731, 731, 750, 750, 787, 787, 798, 798, 816, 816, 822, 822]}}, "density_of_states": {"bin_width_cm-1": 50, "percent_of_modes": [0, 6, 12, 11, 11, 11, 8, 8, 5, 5, 3, 0, 0, 0, 5, 6, 8, 1]}, "mean_frequency_cm-1": 367, "mean_frequency_by_element_cm-1": {"Sr": 142, "Co": 199, "Ge": 295, "O": 457}, "debye_temperature_of_the_mean_frequency_K": 705, "widest_gap_cm-1": 159, "branch_groups": [{"branches": 48, "range_cm-1": [0, 543], "kinetic_energy_percent": {"O": 53, "Ge": 22, "Co": 12, "Sr": 12}}, {"branches": 12, "range_cm-1": [702, 877], "kinetic_energy_percent": {"O": 88, "Ge": 12}}], "zero_point_energy_meV_per_atom": 68.3, "vibrational_free_energy_meV_per_atom": {"50 K": 68, "100 K": 67, "200 K": 57, "298 K": 40, "600 K": -47, "1000 K": -218}, "vibrational_entropy_J_per_K_mol_atoms": {"50 K": 1.2, "100 K": 4.9, "200 K": 13.1, "298 K": 19.9, "600 K": 34.7, "1000 K": 46.8}, "isochoric_heat_capacity_J_per_K_mol_atoms": {"50 K": 2.9, "100 K": 8.3, "200 K": 15.2, "298 K": 18.9, "600 K": 22.9, "1000 K": 24.2}, "isochoric_specific_heat_at_298_K_J_per_g_K": 0.486, "mean_on_site_force_constant_N_per_m": {"Sr": 126, "Co": 161, "Ge": 568, "O": 248}, "rms_displacement_along_one_axis_at_298_K_Å": {"Sr": 0.084, "Co": 0.076, "Ge": 0.068, "O": 0.087}, "rms_displacement_along_one_axis_at_0_K_Å": {"Sr": 0.04, "Co": 0.041, "Ge": 0.035, "O": 0.057}, "rms_displacement_by_axis_at_298_K_Å": {"Sr": {"a": 0.096, "b": 0.074, "c": 0.083}, "Co": {"a": 0.081, "b": 0.076, "c": 0.071}, "Ge": {"a": 0.064, "b": 0.072, "c": 0.069}, "O": {"a": 0.087, "b": 0.089, "c": 0.086}}}, "ground_state": {"method": "r²SCAN+U", "program": "dft", "energy_above_hull_meV_per_atom": 0, "magnetic_order": "antiferromagnetic"}, "notes_on_the_results": {"notes": ["The zone's boundary is listed only where a wave doubles the cell. The softest mode there has 35% of its kinetic energy on Ge, 33% on Sr, 18% on O and 13% on Co. Sr moves furthest.", "The forces are those of its calculated antiferromagnetic order at 0 K."]}, "run_times": {"this_property": ["r²SCAN+U single point, 141 runs (spin-polarised): from 73 s (40 atoms, 48 k-points) to 6.9 min (80 atoms, 24 k-points) on 16 vCPUs (AMD EPYC), summing to 8.5 h.", "PBEsol+U single point, 2 runs (40 atoms, 20 k-points, spin-polarised): 24 to 41 s each on 4 vCPUs (AMD EPYC).", "PBEsol+U single point (40 atoms, 84 k-points, spin-polarised): 28 s on 16 vCPUs (AMD EPYC).", "PBEsol+U search for the lowest filling of the orbitals (40 atoms, 6 k-points, spin-polarised, light settings): 99 s on 4 vCPUs (AMD EPYC).", "PBEsol+U relaxation (40 atoms, 20 k-points, spin-polarised, 6 steps): 20 s on 16 vCPUs (AMD EPYC).", "PBEsol+U single point with band energies, 3 runs (40 atoms, 84 k-points, spin-polarised): from 31 s (bands at 17 k-points) to 1.8 min (bands at 58 k-points) on 16 vCPUs, summing to 3.0 min.", "PBEsol+U DFPT permittivity and Born charges with their ground state (40 atoms, 45 k-points, 96-point k-mesh for the field's response in a reduced basis, spin-polarised): 12 min on 32 vCPUs (AMD EPYC).", "phonopy, phonon spectrum and thermal properties from given force constants (20 atoms): 6 s on 4 vCPUs (AMD EPYC).", "phonopy, phonon density of states from given force constants (20 atoms): 4 s on 4 vCPUs (AMD EPYC).", "phonopy, phonon dispersion from given force constants (20 atoms): 2 s on 4 vCPUs (AMD EPYC).", "Together these used 143 vCPU-hours."]}}